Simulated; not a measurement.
{"formula": "MgFeGa4O8", "space_group": "Cm", "property": "electric field gradients and quadrupole couplings", "method": {"name": "r²SCAN+U (U = 2.5 eV on Fe)", "program": "dft", "known_error": "In our tests on 74 crystals, none a known magnet or with a U, 83 quadrupole couplings lay typically 10% from the measured ones, but small ones can be far off, and in four salts with nearly degenerate d orbitals Fe's Mössbauer splittings were mostly 1.6 to 3 times too large."}, "notes": ["The gradients are for atoms at rest. Vzz is the tensor's principal value of largest size. A coupling is the size of eQVzz/h, for the isotope's tabulated quadrupole moment Q (Stone, IAEA, INDC(NDS)-0833, 2021). A site's number counts its element's sites in the structure's order.", "The gradients are those of the magnetic state, whose order, uneven filling of the orbitals or slight distortion can give a site a gradient or an asymmetry that the structure's symmetry forbids. Where it makes a site's atoms differ, the largest is given. An NQR line leaves out the hyperfine field of that order, which would split it.", "The remaining notes are on the crystal's structure and ground state.", "In our tests on oxides, the gap in r²SCAN with a U missed measured ones by 0.5 eV on average, and was about as often too wide as too narrow.", "r²SCAN+U can choose the wrong magnetic order, or give one to a crystal that really has none.", "With a U, an order of the d orbitals can distort a crystal far more than it really does."], "caution": "Some of these results are doubtful; see the notes after them.", "structure": {"cell": {"a": 10.239, "b": 5.908, "c": 5.887, "beta": 124.94}, "sites": [["Mg", "2a", 0, 0, 0], ["Fe", "2a", 0.377, 0, 0.1314], ["Ga", "2a", 0.3757, 0, 0.6394], ["Ga", "2a", 0.7585, 0, 0.2763], ["Ga", "4b", 0.1313, 0.2439, 0.6383], ["O", "2a", 0.1277, 0, 0.8536], ["O", "2a", 0.1382, 0, 0.4096], ["O", "2a", 0.6228, 0, 0.8728], ["O", "2a", 0.6301, 0, 0.4102], ["O", "4b", 0.3627, 0.2349, 0.8576], ["O", "4b", 0.3898, 0.2407, 0.407]], "relaxed_in": "r²SCAN+U (U = 2.5 eV on Fe)", "starting_structure": "a calculated one from the Alexandria database"}, "values": {"sites": {"Mg": {"Vzz_1e21_V_per_m2": 0.155, "asymmetry": 0.31, "isotope": "25Mg", "quadrupole_coupling_size_MHz": 0.744, "highest_NQR_line_MHz": 0.219}, "Fe": {"Vzz_1e21_V_per_m2": 20.3, "asymmetry": 0.43}, "Ga1": {"Vzz_1e21_V_per_m2": 2.74, "asymmetry": 0.57, "Vzz_axis": "towards a neighbouring O", "isotope": "69Ga", "quadrupole_coupling_size_MHz": 11.3, "highest_NQR_line_MHz": 5.98}, "Ga2": {"Vzz_1e21_V_per_m2": 1.69, "asymmetry": 0.44, "Vzz_axis": "towards a neighbouring O", "isotope": "69Ga", "quadrupole_coupling_size_MHz": 6.98, "highest_NQR_line_MHz": 3.6}, "Ga3": {"Vzz_1e21_V_per_m2": 3.62, "asymmetry": 0.55, "Vzz_axis": "towards a neighbouring O", "isotope": "69Ga", "quadrupole_coupling_size_MHz": 15.0, "highest_NQR_line_MHz": 7.85}, "O1": {"Vzz_1e21_V_per_m2": -3.89, "asymmetry": 0.86, "isotope": "17O", "quadrupole_coupling_size_MHz": 2.41, "highest_NQR_line_MHz": 0.653}, "O2": {"Vzz_1e21_V_per_m2": -1.48, "asymmetry": 0.0, "isotope": "17O", "quadrupole_coupling_size_MHz": 0.916, "highest_NQR_line_MHz": 0.275}, "O3": {"Vzz_1e21_V_per_m2": 6.36, "asymmetry": 0.01, "isotope": "17O", "quadrupole_coupling_size_MHz": 3.94, "highest_NQR_line_MHz": 1.18}, "O4": {"Vzz_1e21_V_per_m2": 6.99, "asymmetry": 0.82, "isotope": "17O", "quadrupole_coupling_size_MHz": 4.33, "highest_NQR_line_MHz": 1.18}, "O5": {"Vzz_1e21_V_per_m2": -3.7, "asymmetry": 0.68, "isotope": "17O", "quadrupole_coupling_size_MHz": 2.29, "highest_NQR_line_MHz": 0.639}, "O6": {"Vzz_1e21_V_per_m2": 7.09, "asymmetry": 0.69, "isotope": "17O", "quadrupole_coupling_size_MHz": 4.39, "highest_NQR_line_MHz": 1.22}}}, "ground_state": {"method": "r²SCAN+U", "program": "dft", "energy_above_hull_meV_per_atom": 46, "magnetic_order": "antiferromagnetic"}, "notes_on_the_results": {"notes": ["By Löwdin's projections, Ga1's p orbital along the axis of Vzz holds 0.43 electrons, and the two across it 0.44 each on average; Ga2's p orbital along the axis of Vzz holds 0.42 electrons, and the two across it 0.41 each on average; Ga3's p orbital along the axis of Vzz holds 0.43 electrons, and the two across it 0.45 each on average. These counts move charge from anions to cations, so they compare only between sites with like neighbours, and to about 0.03 electron. In our tests an imbalance of under 0.2 electron followed the gradient poorly.", "Where the asymmetry is near 1, Vzz's sign and axis say little.", "The remaining notes are on the crystal's structure and ground state.", "The crystal's structure is within 0.1 Å of space group R3m.", "The crystal's relaxation began in space group R3m with 14 atoms in the primitive cell, and didn't keep that symmetry.", "The electrons with a U may settle in several states, and this is the lowest that a search found in this cell."]}, "run_times": {"this_property": ["r²SCAN+U single point with electric field gradients (28 atoms, 160 k-points, spin-polarised): 86 s on 16 vCPUs (AMD EPYC).", "r²SCAN+U single point (28 atoms, 160 k-points, spin-polarised): 2.0 min on 16 vCPUs (AMD EPYC).", "Together these used 55 vCPU-minutes."]}}